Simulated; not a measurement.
{"formula": "Cu2SnS3", "space_group": "Cmc2_1", "property": "Seebeck coefficient against doping and temperature", "of": {"carriers": "electrons"}, "method": {"name": "Boltzmann equation at a constant relaxation time, on r²SCAN's bands with spin–orbit coupling", "program": "The DFT code and BoltzTraP2 26.3.1", "known_error": "In our tests on six undoped semimetals at 300 K, it had the wrong sign in four, and missed the measured coefficients by 9 to 177 μV/K. In later tests with the DFT code on ScAs and WSi₂, whose bands overlap by over 1 eV, it had the right signs, and missed their small coefficients by up to 7 μV/K. In our tests on 18 doped crystals with gaps under 1 eV in r²SCAN, it missed 76 measured coefficients by 24 μV/K in the median, and nine in ten by under 100."}, "notes": ["BoltzTraP2 interpolated the bands from 136 k-points that symmetry leaves distinct, and misses further points near the edges by about 2 meV.", "The undoped values hang on the gap, and the coefficient above all on the assumption that electrons and holes have the same relaxation time.", "Each mass is that of one parabolic band with as many electrons and the same conductivity or Seebeck coefficient. Those are of the electrons alone, and count the undoped crystal's own among them.", "The values without an axis are for grains of all orientations side by side.", "While one sign of carrier conducts, the coefficient depends on how the relaxation time changes with energy, and not on its length. The second set of values has scattering in proportion to the density of states, which in doped crystals missed measurements by more, nearly always falling short, and sometimes had the wrong sign.", "Doping only moves the Fermi level in the static crystal's bands, which is crude at 10²¹ per cm³. Phonon drag and polarons are left out, and whether the crystal can be so doped or so heated isn't calculated.", "The remaining notes are on the crystal's structure and ground state.", "r²SCAN puts Cu's and Ag's filled d levels too high, so such a compound's gap is typically 0.6 to 1.1 eV too narrow, and can close."], "caution": "Some of these results are doubtful; see the notes after them.", "values": {"net_doping_per_cm3": [1e+18, 1e+19, 1e+20, 1e+21], "seebeck_coefficient_microvolt_per_K": {"300 K": [-94, -64, -35, null], "600 K": [-72, -91, -86, null], "900 K": [-65, -79, -124, null]}, "seebeck_coefficient_with_scattering_by_density_of_states_microvolt_per_K": {"300 K": [-50, -5, 21, null], "600 K": [-36, -21, 29, null], "900 K": [-28, -23, 17, null]}, "seebeck_coefficient_by_axis_microvolt_per_K": {"a": {"300 K": [-114, -69, -35, null], "600 K": [-107, -109, -84, null], "900 K": [-114, -120, -129, null]}, "b": {"300 K": [-78, -61, -34, null], "600 K": [-55, -80, -86, null], "900 K": [-51, -67, -125, null]}, "c": {"300 K": [-96, -64, -36, null], "600 K": [-67, -89, -86, null], "900 K": [-48, -65, -121, null]}}, "conductivity_over_relaxation_time_1e18_per_ohm_m_s": {"300 K": [0.6, 1.9, 8.1, null], "600 K": [1.7, 2.2, 7.3, null], "900 K": [3.2, 3.4, 6.2, null]}, "conductivity_over_relaxation_time_by_axis_1e18_per_ohm_m_s": {"a": {"300 K": [0.4, 1.4, 6.5, null], "600 K": [1.2, 1.6, 5.9, null], "900 K": [2.3, 2.5, 4.9, null]}, "b": {"300 K": [0.63, 1.8, 7.3, null], "600 K": [1.7, 2.1, 6.8, null], "900 K": [3.2, 3.3, 5.9, null]}, "c": {"300 K": [0.75, 2.3, 10, null], "600 K": [2.2, 2.7, 9.4, null], "900 K": [4.2, 4.4, 7.9, null]}}, "undoped_seebeck_coefficient_microvolt_per_K": {"300 K": -86, "600 K": -69, "900 K": -63}, "undoped_seebeck_coefficient_with_scattering_by_density_of_states_microvolt_per_K": {"300 K": -63, "600 K": -38, "900 K": -28}, "undoped_seebeck_coefficient_by_axis_microvolt_per_K": {"a": {"300 K": -114, "600 K": -106, "900 K": -114}, "b": {"300 K": -63, "600 K": -50, "900 K": -49}, "c": {"300 K": -90, "600 K": -63, "900 K": -46}}, "undoped_conductivity_over_relaxation_time_1e18_per_ohm_m_s": {"300 K": 0.51, "600 K": 1.7, "900 K": 3.2}, "undoped_conductivity_over_relaxation_time_by_axis_1e18_per_ohm_m_s": {"a": {"300 K": 0.33, "600 K": 1.2, "900 K": 2.3}, "b": {"300 K": 0.55, "600 K": 1.7, "900 K": 3.2}, "c": {"300 K": 0.64, "600 K": 2.1, "900 K": 4.2}}, "undoped_carriers_of_each_sign_per_cm3": {"300 K": 1.6e+18, "600 K": 9e+18, "900 K": 3e+19}, "fermi_level_above_the_conduction_band_bottom_eV": {"300 K": [0.07, 0.16, 0.42, null], "600 K": [0.13, 0.16, 0.37, null], "900 K": [0.17, 0.19, 0.31, null]}, "conductivity_mass_in_electron_masses": {"300 K": [0.1, 0.15, 0.35, null], "600 K": [0.17, 0.19, 0.38, null], "900 K": [0.31, 0.33, 0.48, null]}, "seebeck_mass_in_electron_masses": {"300 K": [0.074, 0.1, 0.25, null], "600 K": [0.12, 0.13, 0.32, null], "900 K": [0.22, 0.23, 0.39, null]}, "highest_power_factor_over_relaxation_time_1e10_W_per_m_K2_s": {"300 K": 4.0, "600 K": 14, "900 K": 22}, "doping_at_that_power_factor_per_cm3": {"300 K": 2e+20, "600 K": 4e+20, "900 K": 6e+20}, "seebeck_coefficient_at_that_power_factor_microvolt_per_K": {"300 K": -56, "600 K": -96, "900 K": -110}, "gap_of_these_bands_eV": 0.03}, "structure": {"cell": {"a": 11.439, "b": 6.619, "c": 6.339}, "sites": [["Cu", "8b", 0.1693, 0.1645, 0], ["Sn", "4a", 0, 0.3158, 0.4817], ["S", "4a", 0, 0.3175, 0.8789], ["S", "8b", 0.1766, 0.1564, 0.3612]], "relaxed_in": "r²SCAN", "starting_structure": "a calculated one from the Alexandria database"}, "ground_state": {"method": "r²SCAN", "program": "dft", "energy_above_hull_meV_per_atom": 30, "magnetic_order": "none"}, "notes_on_the_results": {"notes": ["The undoped crystal's own electrons and holes change the coefficient by 10 μV/K or more up to 10¹⁸ per cm³ at 300 K, up to 10¹⁹ at 600 K and up to 10²⁰ at 900 K, and the second set's often at heavier doping and lower temperature too. Those values hang on the gap, and on giving electrons and holes the same relaxation time. r²SCAN usually makes a gap too narrow. HSE06 gives these bands a gap of 0.70 eV.", "The bands have a gap of 0.03 eV, against a gap or overlap of under 0.05 eV without spin–orbit coupling. A narrow gap or an overlap can change much with the method, and these results with it.", "Within 0.3 eV of their bottom, the conduction bands have minima at Γ (one valley).", "If the real crystal has a gap, even HSE06 may leave it too narrow or closed, since the structure was relaxed without one, which can move the bonds that set it.", "A null Seebeck coefficient at one doping is where the Fermi level would lie over 0.5 eV beyond the gap, which wasn't calculated.", "The highest power factor is sought among the dopings of 10¹⁷ to 10²¹ per cm³ that give the coefficient the carriers' own sign, and leave the Fermi level within 0.5 eV of the gap. At 300, 600 and 900 K it is still rising at one of those limits. At 300 and 600 K its coefficient is under 100 μV/K in size, so the carriers' own conduction of heat would leave a poor thermoelectric.", "The remaining notes are on the crystal's structure and ground state.", "Another structure of this formula, a measured one (COD 7246217) in space group Cc, lies 10 meV per atom below the crystal."]}, "run_times": {"this_property": ["r²SCAN+SOC single point with band energies, 4 runs (12 atoms, 240 k-points): from 19 s (bands at 14 k-points) to 2.4 min (bands at 102 k-points) on 16 vCPUs, summing to 4.5 min.", "BoltzTraP2, band interpolation and Boltzmann transport (12 atoms, 14 bands, 136 irreducible k-points): 14 s on 4 vCPUs (AMD EPYC).", "BoltzTraP2, band interpolation and search for valleys (12 atoms, 14 bands, 136 irreducible k-points): 10 s on 4 vCPUs (AMD EPYC).", "Together these used 74 vCPU-minutes."]}}